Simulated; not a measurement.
{"formula": "CdS", "space_group": "P6_3mc", "property": "effective masses", "method": {"name": "r²SCAN+rVV10 without spin–orbit coupling or phonons, as the bare bands' conductivity masses, averaged over each edge's carriers at 300 K", "program": "The DFT code and BoltzTraP2 26.3.1", "known_error": "In our tests against HSE06 with spin–orbit coupling, r²SCAN's mean masses were 8% off for the electrons of 12 semiconductors and 13% off for the holes of nine, which were mostly too light."}, "notes": ["A carrier's mass is the harmonic mean over directions.", "The distance to the next band is the least at one k-point, among the states within 0.1 eV of the edge.", "Spin–orbit coupling splits a degenerate valence top, and can make the holes' density-of-states mass lighter.", "The remaining notes are on the crystal's structure and ground state.", "A crystal with this formula and space group has been made, but this one began from another, predicted structure, and needn't have the same arrangement of atoms.", "The gap in r²SCAN+rVV10 is typically 20 to 30% too narrow, by our tests."], "structure": {"cell": {"a": 4.139, "c": 20.245}, "sites": [["Cd", "2a", 0, 0, 0], ["Cd", "2b", "1/3", "2/3", 0.1665], ["Cd", "2b", "1/3", "2/3", 0.8332], ["S", "2a", 0, 0, 0.1252], ["S", "2b", "1/3", "2/3", 0.2917], ["S", "2b", "1/3", "2/3", 0.9584]], "relaxed_in": "r²SCAN+rVV10", "starting_structure": "a calculated one from the Alexandria database"}, "values": {"electron_mass_mₑ": 0.16, "electron_masses_by_direction_mₑ": {"in the ab plane": 0.16, "along c": 0.16}, "electron_density_of_states_mass_mₑ": 0.16, "effective_density_of_conduction_states_at_300_K_per_cm3": 1.6e+18, "conduction_bottom_at": "Γ", "distance_to_the_next_conduction_band_eV": 0.79, "hole_mass_mₑ": 1.2, "hole_masses_by_direction_mₑ": {"in the ab plane": 1.2, "along c": 1.2}, "hole_density_of_states_mass_mₑ": 2.1, "effective_density_of_valence_states_at_300_K_per_cm3": 7.4e+19, "valence_top_at": "Γ", "distance_to_the_next_valence_band_eV": 0.0}, "measured": ["Measured on CdS (wurtzite, P63mc): electron mass 0.204 m_e (300 K).", "Measured on CdS (wurtzite, P63mc): electron mass 0.205 m_e (in the basal plane).", "Measured on CdS (wurtzite, P63mc): electron mass 0.205 m_e (along c).", "Measured on CdS (wurtzite, zincblende): electron mass 0.21 m_e (300 K).", "Measured on CdS (wurtzite, P63mc): electron mass 0.208 m_e.", "Measured on CdS (wurtzite, P63mc): hole mass 0.8 m_e.", "Measured on CdS (phase not stated): hole mass 0.7 m_e (in the basal plane, 4.2 K).", "Measured on CdS (wurtzite, P63mc): hole mass 0.81 m_e (along c, B valence band).", "Measured on CdS (wurtzite, zincblende): hole mass 0.8 m_e (300 K)."], "ground_state": {"method": "r²SCAN+rVV10", "program": "dft", "energy_above_hull_meV_per_atom": 0, "magnetic_order": "none"}, "notes_on_the_results": {"notes": ["Two bands meet at the valence top."]}, "run_times": {"this_property": ["r²SCAN+rVV10 single point with band energies (12 atoms, 72 k-points, bands at 28 k-points): 21 s on 4 vCPUs (Intel Xeon).", "r²SCAN+rVV10 single point with band energies, 5 runs (12 atoms, 72 k-points): from 10 s (bands at 48 k-points) to 21 s (bands at 320 k-points) on 16 vCPUs (AMD EPYC), summing to 75 s.", "BoltzTraP2, band interpolation and Boltzmann transport (12 atoms, 10 bands, 281 irreducible k-points): 12 s on 4 vCPUs (AMD EPYC).", "Together these used 22 vCPU-minutes."]}}